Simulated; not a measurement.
{"formula": "La3PdAu3", "space_group": "Imm2", "property": "orbital make-up of the electronic states", "method": {"name": "r²SCAN, with Löwdin's projections of the states", "program": "our DFT code", "known_error": "In our tests on 61 crystals, our DFT code and VASP agreed within 0.05 eV on a centre and 1 point on a share nine times in ten, but another choice of orbitals often changes a share by 10 to 60% of itself, and typically moves a centre by 0.1 eV, or by 0.3 for an early metal's d and 0.7 for a metal's p."}, "notes": ["Our DFT code projects the states on free atoms' orbitals, made orthogonal by Löwdin's method, and our own script averages over energy, so counts and shares are approximate.", "A shell's centre is the mean energy of the middle 80% of its filled states, over all its element's atoms, and its marks are the means around their 10% and 90% points. Its count includes its share of the bonds, so a formally empty shell has one too.", "Energies are from the Fermi level, and states are counted down to −12 eV, or −17 for La 5d. A shell may have gaps between its marks, so its centre is a mean and needn't be a level. Weight in a distant band can pull a mark far out, and the centre too.", "Densities of states are of both spins, and are converged to about 5%, except beside narrow peaks and in dips. Those at the Fermi level are averaged over about 0.1 eV, so beside a steep edge they take in its tail.", "The rest of the states lies in shells that aren't named, such as most elements' outer s, or in no orbital, as between the atoms. Most metals' empty p shells aren't projected on, so their neighbours' counts and shares take in part of that weight.", "The d shell of La is wide enough to take in part of the neighbours' states, so its weight in the filled states and at the Fermi level can be too high.", "The f shell of La is empty in the free atom, so its count is mixed in from other states, and its weight in the filled states and at the Fermi level depends much on the projection.", "These states are calculated without spin–orbit coupling, which would split Au 5d."], "values": {"filled_shells": {"La 5d": {"electrons_per_atom": 2.1, "centre_eV": -2.4, "lower_mark_eV": -5.5, "upper_mark_eV": -0.2}, "La 4f": {"electrons_per_atom": 0.2, "centre_eV": -2.38, "lower_mark_eV": -5.3, "upper_mark_eV": -0.2}, "Pd 4d": {"electrons_per_atom": 9.3, "centre_eV": -3.07, "lower_mark_eV": -4.9, "upper_mark_eV": -2.3}, "Au 5d": {"electrons_per_atom": 9.5, "centre_eV": -5.0, "lower_mark_eV": -5.7, "upper_mark_eV": -3.9}}, "states_at_the_fermi_level_per_eV_per_atom": 0.73, "mean_states_per_eV_per_atom_in_ranges_from_the_fermi_level": {"−1.5 to 0 eV": 0.5, "−0.3 to 0 eV": 0.66, "0 to 0.3 eV": 0.77, "0 to 1.5 eV": 1.08}, "shares_at_the_fermi_level_percent": {"La 5d": 64, "La 4f": 7, "Au 5d": 3, "Pd 4d": 2, "the rest": 24}, "states_at_the_fermi_level_per_eV_per_atom_of_its_element": {"La 5d": 1.08, "La 4f": 0.11, "Pd 4d": 0.11, "Au 5d": 0.048}}, "structure": {"cell": {"a": 4.005, "b": 4.579, "c": 20.016}, "sites": [["La", "2a", 0, 0, 0], ["La", "2a", 0, 0, 0.3606], ["La", "2b", 0, 0.5, 0.175], ["Pd", "2b", 0, 0.5, 0.609], ["Au", "2a", 0, 0, 0.526], ["Au", "2a", 0, 0, 0.8336], ["Au", "2b", 0, 0.5, 0.7424]], "relaxed_in": "r²SCAN", "starting_structure": "a calculated one from the Alexandria database"}, "ground_state": {"method": "r²SCAN", "program": "our DFT code", "energy_above_hull_meV_per_atom": 12, "magnetic_order": "none"}, "notes_on_the_results": {"notes": ["Within 1.5 eV of the Fermi level the density of states, per eV and atom and averaged over about 0.1 eV, is highest (2.03) at the upper end of that range. Within 1.5 eV of the Fermi level it is lowest (0.34) at −0.85 eV."]}, "run_times": {"this_property": ["Our DFT code, r²SCAN single point with density of states (7 atoms, 9×9×9 k-mesh, 17×17×17 k-mesh for the density of states): 83 s on 16 vCPUs (AMD EPYC)."]}}